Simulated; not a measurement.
{"formula": "NdAuAs2", "space_group": "Pnma", "property": "Mössbauer parameters", "of": {"nucleus": "197Au"}, "method": {"name": "r²SCAN", "program": "our DFT code", "known_error": "Those of linear gold(I) were 11 to 38% too small, and those of square-planar gold(III) up to 1.9 mm/s off, most of all where the measured one is near zero."}, "notes": ["Spin–orbit coupling is left out, which can move the gradients at and beside Au. In our tests it moved some heavy elements' by next to nothing, and Bi's in Bi₂Se₃ by over half.", "The remaining notes are on the crystal's structure and ground state.", "Nd is calculated as trivalent, with its 4f electrons held in the core, so their moment and levels are left out. Its PAW file is pslibrary's, regenerated with an added f projector that was set by agreement with VASP.", "The ground state's values with spin–orbit coupling are our DFT code's without it, plus the changes that VASP finds in r²SCAN, since our DFT code can't add it with our PAW files that hold 4f electrons in the core."], "structure": {"cell": {"a": 20.925, "b": 4.044, "c": 4.148}, "sites": [["Nd", "4c", 0.1172, 0.25, 0.2211], ["Au", "4c", 0.2454, 0.25, 0.6646], ["As", "4c", 0.0024, 0.25, 0.6938], ["As", "4c", 0.3405, 0.25, 0.2287]], "relaxed_in": "r²SCAN", "starting_structure": "a calculated one from the Materials Project"}, "values": {"sites": {"Au": {"isomer_shift_mm_per_s": null, "quadrupole_splitting_mm_per_s": 1.19, "Vzz_1e21_V_per_m2": 11.2, "asymmetry": 0.0, "Vzz_axis": "at 88° to its shortest bond (to As)"}}}, "ground_state": {"method": "r²SCAN", "program": "our DFT code", "energy_above_hull_meV_per_atom": 42, "magnetic_order_without_4f_moments": "none"}, "notes_on_the_results": {"notes": ["The parameters are for atoms at rest. Velocities are for the γ ray of 77.3 keV. The splitting has the sign of eQVzz, for the ground level's tabulated quadrupole moment Q of +547 mb (Stone, IAEA, INDC(NDS)-0833, 2021).", "At Au the isomer shift comes out as −0.18 mm/s.", "By Löwdin's projections in our DFT code, Au's d orbitals hold 9.69 electrons, and dxy + dx²−y² − (dxz + dyz)/2 − dz² is −0.01, with z along the axis of Vzz. These counts move charge from anions to cations, so they compare only between sites with like neighbours, and to about 0.03 electron. A positive imbalance makes Vzz more positive, but uneven p orbitals, which aren't counted, often outweigh it.", "The isomer shift is against a source in Pt, from the density at the nucleus by a straight line that is fitted to the measured shifts of 12 sites. It misses those by nearly a fifth of their range, so the shift isn't given as a value. Any hyperfine field from the 4f moments of Nd is left out."]}, "run_times": {"this_property": ["Our DFT code, r²SCAN single point with electric field gradients (16 atoms, 512 k-points): 4.3 min on 4 vCPUs (Intel Xeon).", "Our DFT code, r²SCAN single point with electric field gradients on a coarser k-mesh as a check (16 atoms, 240 k-points): 1.7 min on 4 vCPUs (Intel Xeon).", "Our DFT code, r²SCAN single point (16 atoms, 240 k-points): 30 s on 16 vCPUs (AMD EPYC).", "Together these used 32 vCPU-minutes."]}}